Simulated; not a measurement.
{"formula": "HfO2", "space_group": "P2_1/c", "property": "barrier to an ion's migration", "of": {"ion": "O", "charge": -2, "mechanism": "vacancy", "path": "the easiest that leads in all three directions"}, "method": {"name": "r²SCAN in a supercell, on paths from nudged elastic bands in the learned potential PET-MAD", "program": "The DFT code, with UPET 0.3.1 and ASE 3.30 for the paths", "known_error": "For doubly charged ions in crystals without moments we have compared only four barriers with measurements, which plain r²SCAN missed by 0.1 to 0.3 eV, three of them too low."}, "notes": ["The barrier is the least energy, above the lowest form of one isolated vacancy, at which the hops that were found join into one network in three directions. The energy to make the vacancy, its binding to other defects, and zero-point motion are left out.", "The supercell has 72 atoms and repeats every 9.5 Å, with the crystal's lattice held. The vacancy is made by removing O²⁻, against a uniform background charge, so no polaron goes with it.", "The potential's own values come from structures that the learned potential PET-MAD relaxed and DFT didn't. The potential was trained on r²SCAN, and has no notion of charge.", "An element's sites are numbered in the order in which the structure lists them.", "Fixed settings of the search for hops, unless a run says otherwise: BFGS relaxes the defect's forms to 0.015 eV/Å or for 150 steps, whichever comes first. A band starts with 5 to 9 images between its ends, and has springs of 1 eV/Å² and the improved tangent. FIRE moves it to 0.3 eV/Å or for 25 steps, and then, with its top image climbing and looser limits for the others, to 0.04 eV/Å or for 80 steps. A band that passes a resting place is split there. A top image that hasn't settled is then moved on its own, by BFGS. A hop is given up if its ends relax to other places, if over 0.12 eV/Å is left on its top image, or if an atom jumps over 2.2 Å between images. In a larger cell BFGS relaxes each form and saddle to 0.01 eV/Å or for 110 steps, with a saddle kept from moving along its band. Any band still running 120 minutes into the search is stopped, and so is any relaxation at 180 minutes.", "Fixed settings of DFT's correction of a hop: it takes up to 10 quasi-Newton steps, which start from the potential's force constants and move no atom over 0.2 Å. They end once the next is predicted to change the energy by under 0.02 eV, or 0.06 after the last that is allowed, and that change is added. A saddle whose first forces reach 0.15 eV/Å (rms) is also tested by a step off it.", "The values leave out spin–orbit coupling.", "The remaining notes are on the crystal's structure and ground state.", "The gap in r²SCAN is typically 20 to 30% too narrow, by our tests."], "caution": "Some of these results are doubtful; see the notes after them.", "structure": {"cell": {"a": 5.114, "b": 5.181, "c": 5.296, "beta": 99.49}, "sites": [["Hf", "4e", 0.2238, 0.0419, 0.2919], ["O", "4e", 0.0521, 0.7424, 0.5214], ["O", "4e", 0.4302, 0.1665, 0.6558]], "relaxed_in": "r²SCAN", "starting_structure": "a measured one from the Crystallography Open Database"}, "values": {"barrier_in_all_three_directions_eV": 1.15, "hops_calculated_in_DFT": [{"between": "O2 and O1", "length_Å": 2.53, "saddle_above_the_lowest_form_eV": 0.88}, {"between": "O2 and O2", "length_Å": 2.57, "direction": "along ⟨1 2 −2⟩", "saddle_above_the_lowest_form_eV": 1.0}, {"between": "O1 and O1", "length_Å": 2.57, "saddle_above_the_lowest_form_eV": 1.15}], "energy_above_the_lowest_form_eV": {"O2": 0.0, "O1": 0.75}, "neighbours_of_the_moving_ion": {"at_the_limiting_saddle": "2 Hf at 1.99 Å and 8 O at 2.80 to 3.22 Å", "nearest_other_atom_there": "Hf at 3.03 Å", "nearest_Hf_there_had_they_not_moved": "1.78 Å", "nearest_Hf_when_it_is_on_its_lattice_site": "4 at 2.14 to 2.25 Å"}, "by_the_learned_potential_alone": {"barrier_in_all_three_directions_without_size_correction_eV": 1.31, "energies_along_the_limiting_hop_without_size_correction_eV": [0.81, 0.94, 1.18, 1.31, 1.17, 0.95, 0.82], "limiting_hop_bows_by_Å": 0.0}}, "ground_state": {"method": "r²SCAN", "program": "dft", "energy_above_hull_meV_per_atom": 0, "magnetic_order": "none"}, "notes_on_the_results": {"notes": ["As the potential relaxes it in this supercell, without DFT, the vacancy is lowest at O2. It is 0.81 eV higher at O1.", "The path also needs 1 other kind of hop, with a lower saddle, which this calculation left to the potential.", "The barrier isn't corrected for the strain between the defect and its periodic copies, which is often worth 0.1 eV. The potential's correction, from a cell of 288 atoms (14.9 Å), wasn't applied, since its energies, on structures that it relaxed and DFT didn't, shift there against each other by up to 0.25 eV, which for an anion's vacancy may come from a change of its charge in the potential, and not from strain. By a sum over point charges, the charge's interaction with its copies makes the barrier too high by about 0.5 eV divided by the static permittivity, which wasn't calculated.", "On the potential's vacancy and saddle, r²SCAN found forces of 0.13 eV/Å (rms). Relaxing them in r²SCAN moved atoms by up to 0.03 Å. That took 1 step for the vacancy and 1 step for the saddle.", "The easiest path, which crosses the crystal along c, takes 0.78 eV, by a calculation that rests partly on structures which only the potential relaxed.", "In the supercell the potential has 0.78 eV for the saddle that limits its own easiest path, and on the same structures, with no atom moved, a second potential, PET-OMat, has 0.81 eV.", "The search follows a limited number of forms and hops, and can miss a lower path. Of 15 candidate hops, 9 were followed to a saddle."]}, "run_times": {"this_property": ["The learned potential PET-MAD, relaxations and nudged elastic bands for a vacancy's hops (71 atoms, at least 9 paths, minima and saddles relaxed again with 287 atoms): 4.9 min on 16 vCPUs (AMD EPYC).", "The learned potential PET-MAD, finite-difference Hessian to precondition DFT's steps, 5 runs (71 atoms): 40 to 91 s each on 4 vCPUs (AMD EPYC), summing to 5.3 min.", "r²SCAN single point, 10 runs (71 atoms, 1 k-point, charged cell): 45 to 77 s each on 4 vCPUs, summing to 11 min.", "Together these used 2.4 vCPU-hours."]}}